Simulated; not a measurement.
{"formula": "C2H8Cl2N4NiS2", "space_group": "Cc", "property": "band gap", "method": {"name": "HSE06, without phonons or spin–orbit coupling", "program": "dft", "known_error": "In our tests on 44 magnetic insulators of 3d metals, HSE06 missed the measured gap, mostly an edge of absorption, by 0.7 eV on average, and was usually too wide."}, "notes": ["The least direct gap is taken within one spin.", "Excitations within a partly filled d shell can absorb light far below this gap.", "Coordinates of k are in the reciprocal axes of the conventional cell.", "The remaining notes are on the crystal's structure and ground state.", "r²SCAN+rVV10 can choose the wrong magnetic order, or give one to a crystal that really has none."], "caution": "The crystal's structure or ground state is in some doubt; see the notes after the results.", "values": {"band_gap_eV": 3.21, "gap_type": "indirect, but nearly direct", "valence_top_at": "Γ", "conduction_bottom_at": "zone-boundary point k = (0.5, 0.5, −0.5)", "least_direct_gap_eV": 3.24, "least_direct_gap_at": "Γ"}, "structure": {"cell": {"a": 8.253, "b": 10.833, "c": 10.854, "beta": 105.17}, "sites": [["Ni", "4a", -0.0019, 0.1913, 0.0076], ["C", "4a", 0.1243, 0.2547, 0.5314], ["C", "4a", 0.343, 0.0338, 0.0861], ["N", "4a", -0.0017, 0.4926, 0.6538], ["N", "4a", 0.0219, 0.1925, 0.5838], ["N", "4a", 0.0781, 0.2805, 0.4074], ["N", "4a", 0.2961, 0.0035, 0.9636], ["H", "4a", 0.045, 0.4511, 0.7396], ["H", "4a", 0.054, 0.8275, 0.1779], ["H", "4a", 0.0815, 0.4702, 0.1102], ["H", "4a", 0.1556, 0.3306, 0.3682], ["H", "4a", 0.1748, -0.0139, 0.4128], ["H", "4a", 0.3776, 0.0389, 0.4219], ["H", "4a", 0.4049, 0.3329, 0.0323], ["H", "4a", 0.4667, 0.2485, 0.8503], ["S", "4a", 0.2065, 0.1018, 0.1613], ["S", "4a", 0.313, 0.3079, 0.6269], ["Cl", "4a", 0.129, 0.6567, 0.4266], ["Cl", "4a", 0.4022, 0.4313, 0.3377]], "relaxed_in": "r²SCAN+rVV10", "starting_structure": "a measured one from the Crystallography Open Database"}, "ground_state": {"method": "r²SCAN+rVV10", "program": "dft", "energy_above_hull_meV_per_atom": 126, "band_gap_eV": 1.42, "magnetic_order": "ferromagnetic", "kind_of_order_is_decided_in_this_method": false}, "notes_on_the_results": {"notes": ["Both edges belong to the minority spin.", "The remaining notes are on the crystal's structure and ground state.", "Its volume ends 8% smaller and its cell's b ends 8% shorter than in the measured structure from which it began. The calculation leaves out thermal and zero-point expansion.", "The magnetic order is undecided, since the lowest states are too close to rank with confidence.", "The gap depends on the order: in r²SCAN+rVV10 and on the same k-points, another state, with opposed spins and no net moment, has a gap that is 0.07 eV wider."]}, "run_times": {"this_property": ["HSE06 single point with band energies (38 atoms, 18 k-points, bands at 5 k-points, spin-polarised): 2.7 min on 16 vCPUs (Intel Xeon)."]}}